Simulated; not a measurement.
{"step": "CH2N* → HCN* + H*", "face": "HfSi(210)", "about": "Part of a network of reactions for the thermal atomic layer deposition of HfSi on itself. The slab was cut from the crystal at rev-vdW-DF2's lattice (a = 6.878, b = 3.778, c = 5.234 Å), and is 6.0 Å thick, with its lowest 42% of atoms held and Si outermost. In rev-vdW-DF2 it had the lowest surface energy of 39 endings of 9 low-index faces that aren't polar, each in its smallest cell, at chemical potentials midway between those of the film's equilibria with its two neighbouring solids. In rev-vdW-DF2's tests of this slab with Cl, CO and an adatom, a finer k-mesh than the energies' moved an energy of adsorption by up to 0.004 eV (0.2%), a wider cell (where the site was the same) by 0.009 eV (0.5%), and more held layers by 0.07 eV (4.1%), where the percentages are of those energies' mean size.", "method": "Plane-wave PAW DFT in our DFT code. rev-vdW-DF2 made the structures and vibrations, from starts that learned potentials proposed, and r²SCAN+rVV10, optB88-vdW and RPBE are single points on those structures. optB88-vdW is close kin to rev-vdW-DF2, so their agreement shows little, and RPBE has no dispersion, so it binds large fragments too weakly. A star marks what is adsorbed. Each fragment is alone in its cell on a clean face, where a film that grows is crowded and rough. Energies are electronic, with no zero-point energy unless they say so. The slab is Hf24Si24, with its lowest 20 atoms held, in a cell of 1.07 nm² by 22.5 Å, with a dipole correction. Its k-mesh is 2×2 shifted for structures and 3×3 for energies, which are extrapolated from a Gaussian smearing of 0.2 eV. Each energy had a search for lower electronic states. rev-vdW-DF2's also tested for a magnet, and the other methods have spin only where it found one. Wavenumbers are with the slab held still, so by the reduced mass the stretch of a bond to one of its atoms is too low, by up to about half where that atom is much the lighter. Reactants and products are each at their lowest found, and apart, from runs that aren't among those timed here. Atoms count as bonded within 1.22 times the sum of their covalent radii plus 0.1 Å, and hollows of different stacking aren't told apart.", "search": "The learned potential PET-MAD began 18 scans and 40 guesses with the bonds half made, and refined the lowest, which it also tried at 24 other places. Another learned potential climbed from 32 copies of the lowest tops. DFT tried 3 of the lowest paths, and a lower one may exist. Moves between sites and conformers are taken to be faster than the step. One calculator jumped between all these structures, which is the likely cause of any warning on its trajectory's energy.", "known_errors": ["Against 15 barriers of small molecules on Ru, Rh, Ir and NiAl, derived from measurements (three are those of functionals that match molecular beams, one of them RPBE), the mean absolute error was 0.41 eV (46% of the mean size) in rev-vdW-DF2, 0.50 (55%) in r²SCAN+rVV10, 0.35 (39%) in optB88-vdW and 0.16 (18%) in RPBE. On average rev-vdW-DF2 put the 7 from the gas 0.56 eV (77%) too low, the 5 splittings on the surface 0.29 eV (31%) too low and the 3 recombinations 0.28 eV (22%) too high. In rev-vdW-DF2, 29 differences between them of over 0.2 eV (0.87 on average) were 58% off, and 86% had the right sign. So rev-vdW-DF2 missed our pass mark (0.2 eV and 25%, with differences under 50% off and 85% right in sign). RPBE met it. Trends between faces are barely tested. No measured case had a halogen, a precursor or a large ligand, or was on Mo or a silicide.", "A random 162 steps were searched again on PET-MAD alone, about three times as hard and from another seed. In rev-vdW-DF2 its top was over 0.1 eV lower (about 14% of a typical barrier) in 24, and that much higher in 11. Only 10 of the lower ones were converged saddles that lead to the products, and those were at most 0.5 eV lower.", "As a test of the program alone, VASP made r²SCAN+rVV10 single points on the same structures for 1099 steps of smaller fragments without spin. Its barriers differed from our DFT code's by a mean 0.004 eV (0.6% of their mean size), and by at most 0.03."], "outcome": "The top is a saddle that was converged on DFT's forces, with a negative curvature along its mode. DFT relaxations from its two sides gave the structures before and after it. Those could stop at 0.05 eV/Å, so either may be a shelf and no true minimum.", "top_above_the_reactants_eV": {"rev-vdW-DF2": 1.17, "r²SCAN+rVV10": 1.28, "optB88-vdW": 1.21, "RPBE": 1.21, "range": "0.11 eV, 9% of their mean size (0.11 eV without RPBE)"}, "reaction_energy_eV": {"rev-vdW-DF2": 0.64, "r²SCAN+rVV10": 0.63, "optB88-vdW": 0.73, "RPBE": 0.77, "range": "0.14 eV, 20% of their mean size (0.10 eV without RPBE)", "signs": "agree"}, "rates": {"about": "By transition-state theory, at kT/h over the highest in free energy of the top and the two sides, with no tunnelling, diffusion or count of equivalent paths. Where two fragments meet, a constant is per site, and is to be multiplied by both coverages. The adsorbate's atoms vibrate harmonically on a rigid slab, with imaginary modes and those under 50 cm⁻¹ raised to that, which understates the entropy of what is loosely bound.", "°C": [200, 300, 400], "forward": {"rev-vdW-DF2_zero_point_change_to_the_top_eV": -0.18, "rev-vdW-DF2_prefactor_over_the_top_at_300_°C_per_s": "1.2e+13", "log10_rate_constant_per_s": {"rev-vdW-DF2": [2.4, 4.4, 5.7], "r²SCAN+rVV10": [1.2, 3.4, 4.9], "optB88-vdW": [2.0, 4.0, 5.4], "RPBE": [2.0, 4.0, 5.4], "range": [1.2, 1.0, 0.8], "range_without_RPBE": [1.2, 1.0, 0.8]}}, "backward": {"rev-vdW-DF2_zero_point_change_to_the_top_eV": -0.03, "rev-vdW-DF2_prefactor_over_the_top_at_300_°C_per_s": "1.6e+13", "log10_rate_constant_per_s": {"rev-vdW-DF2": [7.8, 8.8, 9.5], "r²SCAN+rVV10": [6.5, 7.7, 8.6], "optB88-vdW": [8.3, 9.2, 9.9], "RPBE": [8.8, 9.6, 10.2], "range": [2.3, 1.9, 1.6], "range_without_RPBE": [1.8, 1.5, 1.3]}}}, "in_rev-vdW-DF2": {"apart": {"CH2N*": "C to 1 Hf; N to 2 Hf and 1 Si", "HCN*": "C to 2 Hf and 1 Si; N to 2 Hf and 1 Si", "H*": "H to 2 Hf"}, "along_the_path": {"before": {"eV_against_the_top_on_the_structures_mesh": -0.87, "parting_C1–H3_Å": 1.1, "bonded": "C to 1 Hf; N to 2 Hf and 1 Si"}, "top": {"eV_against_the_top_on_the_structures_mesh": 0.0, "parting_C1–H3_Å": 1.55, "bonded": "C to 1 Hf; H to 2 Hf; N to 2 Hf"}, "after": {"eV_against_the_top_on_the_structures_mesh": -0.06, "parting_C1–H3_Å": 2.02, "bonded": "C to 1 Hf; H to 2 Hf; N to 2 Hf"}}, "at_the_top": {"bonds_to_the_slab_Å": {"C1–Hf(s)": [2.26], "H3–Hf(s)": [2.0, 2.15], "N4–Hf(s)": [2.08, 2.4]}, "own_bonds_Å": {"C1–H2": 1.1, "C1–N4": 1.27}, "bader_charge_e": -1.22, "bader_charges_e": {"C1": 0.37, "H2": 0.09, "H3": -0.3, "N4": -1.37}, "work_function_eV": {"clean": 4.4, "with_it": 4.29}, "d_band_centre_of_the_bonded_atoms_when_clean_eV": 1.4, "largest_move_of_a_slab_atom_Å": 0.26, "wavenumbers_cm-1": "612i 189 292 334 384 462 628 767 1031 1282 1497 3030", "structure_Å": "C1 0.00 0.00 1.55; H2 -0.15 0.32 2.59; H3 -0.98 0.87 0.73; N4 0.00 -1.18 1.09; Hf(s) 0.42 0.44 -0.63; Hf(s) -2.51 1.85 -0.43; Hf(s) -0.13 -2.70 -0.33"}}, "run_times": ["a search for a fragment's poses with the learned potential PET-MAD (52 atoms): 115 s on 16 vCPUs (AMD EPYC).", "a search for a step's saddles with the learned potential PET-MAD (52 atoms): 276 s on 16 vCPUs (AMD EPYC).", "rev-vdW-DF2 search for a saddle and its ends in our DFT code, with the learned potential PET-MAD choosing the steps (52 atoms): 461 s on 16 vCPUs (AMD EPYC).", "rev-vdW-DF2 relaxation of a slab in our DFT code (48 atoms): 69 s on 16 vCPUs (Intel Xeon).", "rev-vdW-DF2 single point on a slab in our DFT code, with a search for lower electronic states, 3 runs (48 to 52 atoms): 25 to 330 s each on 16 vCPUs (Intel Xeon).", "r²SCAN+rVV10 single point on a slab in our DFT code, with a search for lower electronic states, 2 runs (48 to 52 atoms): 90 to 129 s each on 16 vCPUs (AMD EPYC).", "optB88-vdW single point on a slab in our DFT code, with a search for lower electronic states, 2 runs (48 to 52 atoms): 50 to 63 s each on 16 vCPUs (AMD EPYC).", "RPBE single point on a slab in our DFT code, with a search for lower electronic states, 2 runs (48 to 52 atoms): 24 to 52 s each on 16 vCPUs (AMD EPYC, Intel Xeon).", "searches for saddles and their ends with a learned potential, and not DFT (52 atoms): 16 s on one shared H100.", "rev-vdW-DF2 force constants of an adsorbate by finite differences in our DFT code (52 atoms): 1,258 s on 16 vCPUs (AMD EPYC)."]}